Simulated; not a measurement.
{"material": "amorphous SiO₂/largely crystalline HfO₂ with an oxide layer of 50% La and 50% Tm", "family": "dipole layers between amorphous silica and largely crystalline hafnia", "design": {"dopant": "La", "codopant": "Tm", "share": 50}, "added_cations_1e14_per_cm2": {"La": 3.63, "Tm": 3.63}, "method": "Learned potentials made this structure. NEP89 quenched the two films, and PET-MAD relaxed them, and then, with every mass set to 25 u, melted the middle of the stack at 5000 K, held it at 3200 K for 4.5 ps, cooled it to 1400 K in 9 ps and then to 100 K, and relaxed it. r²SCAN in our DFT code at 500 eV (PAW, Γ point, dipole correction) then relaxed it for up to 12 steps, towards 0.12 eV/Å. Atoms tagged 0 stayed where the potentials put them, and those tagged 2 moved as one body. The undoped stacks' and crystalline oxides' values were calculated beforehand in our DFT code, with the same PAW files. A threshold shift is the vacuum step of a blank, which is the same stack with a layer of HfO₂, less this stack's. The learned potential is poor for open 4f shells, so it melted Lu in place of Tm, and only the DFT relaxation tells the two apart. There Tm is trivalent, with its 4f electrons held in the core, so their levels are left out of the gap.", "check_against_measurements": "This method missed its check: for six elements, differences between mean shifts were 0.32 V off, where 0.25 was allowed and predicting no change gives 0.44. That supports a large change's direction, and not its size. The other quantities are unchecked. No measured shift was compared for Tm.", "limits": "There is no silicon channel, gate metal or fixed charge, and the layer was put at the interface by hand. The potentials have no explicit long-range electrostatics. PET-MAD's energies favour large dipoles more than r²SCAN's do, so it probably exaggerates differences between layers. The slab's free faces can set its gap. The melt's height is fixed by an assumed volume for each oxide, which the added thickness mostly repeats.", "note": "This is one small glass. Its step scatters from glass to glass by 0.6 to 1.2 V, depending on the layer, so only the mean of many is a prediction. A state's shares are as our DFT code divides it among the atoms, and another division would give other shares.", "caution": "Some of these results are doubtful; see the notes after them.", "zero_of_the_shifts": "The blank only adds HfO₂ to HfO₂, which should shift nothing, yet its vacuum step lies 0.26 ± 0.05 V from that of the stack with no layer, for an unknown cause. So the zero of these shifts is unsure by about that much, and those from the blank were mostly more negative than the measured ones.", "threshold_shift_of_all_cells_V": {"mean": -0.441, "standard_error": 0.075, "cells": 128, "mean_from_the_stack_with_no_layer": -0.177}, "r2SCAN": {"vacuum_step_hafnia_less_silica_eV": -1.065, "slab_gap_eV": 4.133, "highest_filled_state_shares": {"Si": 0.0, "O": 0.95, "Hf": 0.05, "La": 0.0, "Tm": 0.0}, "lowest_empty_state_shares": {"Si": 0.0, "O": 0.41, "Hf": 0.51, "La": 0.05, "Tm": 0.03}, "threshold_shift_V": -0.54, "largest_force_left_eV_per_angstrom": 0.095, "dopants": {"La": {"effective_coordination_number": 4.07, "oxygen_bond_angstrom": 2.344, "share_of_its_oxygens_on_Si": 0.4, "share_of_its_oxygens_on_Hf": 0.47}, "Tm": {"effective_coordination_number": 4.89, "oxygen_bond_angstrom": 2.186, "share_of_its_oxygens_on_Si": 0.31, "share_of_its_oxygens_on_Hf": 0.56}}, "Si_O_Si_bridges": 42, "oxygens_on_one_Si": 12, "O_O_bonds": 0}, "structure_from_the_learned_potentials": {"cell_angstrom": [10.5, 10.5, 30.0], "elements": "Si Si O O Si O O Si O Si Si Si O O O O Si Si O O O O Si O O O O O Si O Si O O O O O Si O Si O Si O O O O O O O O O Si O Si Si Si Si O Si O O O O O Si Si O O O O O O Si O Hf O Hf O O O O O O O O O Hf O Hf Hf O O O O O O Hf Hf O Hf Hf O O O O O O Hf Hf O Hf Hf Hf O O Hf O Hf O O Hf O Hf O O Hf Hf O Hf O O O O O O Hf O O O O Hf O Hf O O La O O La O Tm La O O Tm O O O Tm Tm O O La O O", "tags": "01100001000110100010110101011010010101101011100000010111000111101101010122212111112121121221121211112112222111212221222222221211222111221122111111111111111111111111", "positions_angstrom": [[4.136, 7.156, 6.592], [7.576, 10.076, 12.522], [7.776, 3.244, 11.543], [8.192, 3.64, 8.91], [0.783, 10.255, 6.244], [3.46, 0.611, 9.276], [5.888, 6.121, 8.81], [4.21, 6.261, 11.934], [10.328, 5.417, 8.189], [1.398, 2.364, 6.737], [1.23, 7.497, 6.163], [6.946, 7.192, 12.804], [8.689, 9.498, 11.444], [1.045, 3.868, 6.313], [2.794, 2.708, 10.537], [9.166, 0.664, 9.109], [3.33, 0.616, 7.668], [4.938, 7.411, 9.207], [5.561, 6.327, 12.824], [4.761, 0.127, 7.129], [5.405, 2.675, 10.682], [7.856, 6.415, 13.848], [5.347, 4.935, 7.788], [10.183, 10.376, 15.693], [4.253, 4.158, 8.698], [2.131, 1.536, 19.714], [7.31, 9.97, 7.345], [1.125, 6.361, 10.275], [8.905, 7.959, 10.975], [4.71, 5.647, 6.473], [8.81, 3.688, 10.397], [0.608, 2.029, 8.118], [0.932, 1.259, 5.608], [1.083, 0.617, 10.329], [3.703, 7.352, 8.151], [4.33, 7.389, 10.723], [5.804, 9.42, 7.413], [4.058, 4.825, 11.255], [4.864, 9.43, 17.176], [8.168, 1.87, 6.963], [10.492, 1.49, 9.514], [9.794, 10.191, 6.84], [6.742, 0.779, 11.856], [8.235, 1.336, 16.188], [10.071, 7.33, 11.972], [0.265, 6.257, 5.72], [1.03, 7.616, 7.792], [5.348, 8.243, 6.345], [2.071, 10.156, 7.262], [5.714, 8.797, 8.917], [7.937, 3.423, 7.337], [10.096, 2.716, 10.465], [8.584, 0.428, 7.587], [2.668, 1.074, 10.61], [4.138, 3.581, 10.24], [0.097, 5.819, 11.499], [6.418, 3.913, 7.16], [10.377, 4.962, 6.626], [2.784, 7.264, 5.735], [2.964, 6.585, 12.873], [8.358, 0.175, 13.799], [9.324, 5.178, 10.731], [5.137, 0.382, 16.545], [0.256, 6.779, 8.957], [8.589, 10.46, 15.384], [7.518, 7.178, 11.252], [2.973, 2.084, 7.039], [9.524, 7.749, 9.479], [0.846, 8.879, 5.393], [3.917, 9.623, 18.583], [8.918, 4.305, 6.382], [6.425, 2.387, 11.934], [3.636, 0.357, 24.543], [10.256, 7.355, 23.08], [6.122, 2.106, 22.78], [6.77, 4.704, 18.06], [6.12, 5.605, 22.787], [10.427, 5.431, 18.906], [1.471, 3.753, 17.577], [7.527, 0.794, 19.494], [1.434, 6.224, 15.828], [1.365, 8.682, 13.924], [0.871, 9.104, 22.787], [9.972, 7.273, 20.849], [0.868, 5.606, 22.793], [10.411, 5.031, 16.722], [4.89, 0.384, 20.931], [2.343, 2.106, 24.172], [3.909, 5.546, 20.396], [8.884, 3.854, 24.548], [8.845, 2.111, 22.584], [9.49, 6.849, 16.433], [7.303, 8.668, 20.461], [3.598, 2.112, 22.588], [4.813, 7.36, 20.876], [10.256, 3.855, 23.077], [3.972, 2.205, 20.438], [7.737, 3.823, 19.746], [8.724, 2.044, 20.362], [5.477, 9.101, 20.158], [6.121, 9.104, 22.784], [0.343, 3.682, 15.273], [9.986, 2.106, 18.737], [3.596, 9.103, 22.591], [3.634, 3.855, 24.546], [8.842, 5.604, 22.591], [2.342, 5.604, 24.176], [9.153, 9.191, 20.402], [1.551, 8.524, 17.491], [7.841, 7.663, 17.302], [2.342, 9.104, 24.175], [0.776, 7.454, 19.026], [8.884, 0.358, 24.538], [8.883, 7.355, 24.55], [7.591, 9.104, 24.172], [8.585, 4.235, 16.877], [10.259, 0.356, 23.071], [6.443, 3.854, 24.598], [3.593, 5.604, 22.59], [7.593, 2.106, 24.168], [3.633, 7.354, 24.545], [5.009, 0.356, 23.073], [6.446, 0.357, 24.598], [1.193, 3.854, 24.604], [8.935, 5.464, 20.367], [7.591, 5.604, 24.175], [7.757, 6.313, 18.991], [2.026, 10.301, 18.578], [1.196, 0.356, 24.598], [1.193, 7.357, 24.607], [6.443, 7.356, 24.6], [6.151, 8.905, 18.098], [0.989, 9.218, 19.914], [6.098, 3.294, 16.741], [5.005, 3.855, 23.072], [8.845, 9.101, 22.59], [10.093, 3.784, 20.919], [4.748, 2.128, 18.642], [0.871, 2.107, 22.784], [5.006, 7.353, 23.074], [4.306, 8.342, 16.194], [1.025, 3.322, 19.435], [7.854, 9.15, 15.951], [5.024, 3.867, 20.995], [7.12, 4.438, 14.737], [6.688, 8.802, 13.03], [6.563, 6.16, 16.628], [3.663, 6.327, 16.877], [9.349, 8.495, 18.504], [0.462, 8.332, 15.677], [3.715, 2.52, 16.556], [4.89, 5.248, 18.656], [9.86, 0.467, 20.989], [6.651, 1.394, 17.646], [2.613, 3.952, 20.411], [6.018, 2.907, 13.39], [3.654, 4.468, 15.397], [1.965, 5.007, 14.189], [10.425, 1.912, 16.549], [0.675, 4.881, 12.584], [2.528, 6.518, 19.222], [1.958, 8.722, 11.994], [3.083, 0.241, 11.879], [1.828, 0.97, 16.994]]}, "structure_after_r2SCAN": {"cell_angstrom": [10.5, 10.5, 30.0], "elements": "Si Si O O Si O O Si O Si Si Si O O O O Si Si O O O O Si O O O O O Si O Si O O O O O Si O Si O Si O O O O O O O O O Si O Si Si Si Si O Si O O O O O Si Si O O O O O O Si O Hf O Hf O O O O O O O O O Hf O Hf Hf O O O O O O Hf Hf O Hf Hf O O O O O O Hf Hf O Hf Hf Hf O O Hf O Hf O O Hf O Hf O O Hf Hf O Hf O O O O O O Hf O O O O Hf O Hf O O La O O La O Tm La O O Tm O O O Tm Tm O O La O O", "tags": "01100001000110100010110101011010010101101011100000010111000111101101010122212111112121121221121211112112222111212221222222221211222111221122111111111111111111111111", "positions_angstrom": [[4.136, 7.156, 6.592], [7.603, 10.158, 12.529], [7.776, 3.267, 11.514], [8.192, 3.64, 8.91], [0.783, 10.255, 6.244], [3.46, 0.611, 9.276], [5.888, 6.121, 8.81], [4.225, 6.34, 11.937], [10.328, 5.417, 8.189], [1.398, 2.364, 6.737], [1.23, 7.497, 6.163], [6.981, 7.264, 12.818], [8.722, 9.546, 11.468], [1.045, 3.868, 6.313], [2.762, 2.773, 10.473], [9.166, 0.664, 9.109], [3.33, 0.616, 7.668], [4.938, 7.411, 9.207], [5.59, 6.39, 12.817], [4.761, 0.127, 7.129], [5.37, 2.735, 10.719], [7.875, 6.482, 13.87], [5.347, 4.935, 7.788], [10.192, 10.894, 15.708], [4.253, 4.158, 8.698], [2.315, 2.136, 19.75], [7.31, 9.97, 7.345], [1.152, 6.373, 10.254], [8.943, 8.004, 10.994], [4.71, 5.647, 6.473], [8.829, 3.704, 10.393], [0.608, 2.029, 8.118], [0.932, 1.259, 5.608], [1.098, 0.63, 10.318], [3.703, 7.352, 8.151], [4.362, 7.439, 10.72], [5.804, 9.42, 7.413], [4.022, 4.898, 11.271], [4.879, 9.948, 17.315], [8.168, 1.87, 6.963], [10.491, 1.492, 9.511], [9.794, 10.191, 6.84], [6.728, 0.829, 11.854], [8.194, 1.858, 16.038], [10.118, 7.363, 11.968], [0.265, 6.257, 5.72], [1.03, 7.616, 7.792], [5.348, 8.243, 6.345], [2.071, 10.156, 7.262], [5.714, 8.797, 8.917], [7.937, 3.423, 7.337], [10.101, 2.714, 10.466], [8.584, 0.428, 7.587], [2.672, 1.146, 10.585], [4.119, 3.645, 10.256], [0.157, 5.849, 11.504], [6.418, 3.913, 7.16], [10.377, 4.962, 6.626], [2.784, 7.264, 5.735], [3.008, 6.771, 12.875], [8.386, 0.349, 13.765], [9.376, 5.174, 10.77], [5.111, 0.9, 16.664], [0.256, 6.779, 8.957], [8.603, 10.915, 15.364], [7.553, 7.229, 11.271], [2.973, 2.084, 7.039], [9.539, 7.763, 9.49], [0.846, 8.879, 5.393], [3.953, 10.174, 18.721], [8.918, 4.305, 6.382], [6.427, 2.442, 11.935], [3.799, 0.944, 24.654], [10.419, 7.942, 23.19], [6.285, 2.693, 22.89], [6.888, 5.214, 18.162], [6.283, 6.192, 22.897], [10.521, 6.006, 19.009], [1.712, 4.449, 17.736], [7.778, 1.327, 19.517], [1.483, 6.712, 15.913], [1.287, 8.954, 13.944], [1.034, 9.69, 22.898], [10.089, 7.847, 20.958], [1.032, 6.193, 22.904], [10.469, 5.56, 16.871], [5.064, 0.972, 21.051], [2.506, 2.693, 24.282], [4.045, 6.114, 20.504], [9.048, 4.441, 24.659], [9.008, 2.698, 22.695], [9.531, 7.352, 16.556], [7.398, 9.269, 20.554], [3.761, 2.699, 22.698], [4.97, 7.909, 20.988], [10.419, 4.442, 23.187], [4.129, 2.78, 20.563], [7.873, 4.384, 19.889], [8.884, 2.623, 20.45], [5.564, 9.67, 20.28], [6.284, 9.691, 22.895], [0.46, 4.148, 15.459], [10.151, 2.711, 18.832], [3.76, 9.69, 22.702], [3.797, 4.442, 24.657], [9.006, 6.191, 22.702], [2.505, 6.191, 24.287], [9.25, 9.794, 20.497], [1.61, 9.066, 17.608], [7.894, 8.183, 17.453], [2.505, 9.691, 24.285], [0.874, 8.009, 19.168], [9.048, 0.945, 24.649], [9.046, 7.942, 24.66], [7.754, 9.69, 24.283], [8.708, 4.626, 17.035], [10.422, 0.942, 23.182], [6.606, 4.441, 24.708], [3.756, 6.191, 22.7], [7.756, 2.693, 24.279], [3.796, 7.941, 24.655], [5.172, 0.943, 23.184], [6.609, 0.944, 24.708], [1.356, 4.44, 24.714], [9.043, 6.028, 20.493], [7.754, 6.191, 24.285], [7.844, 6.844, 19.12], [2.067, 10.861, 18.681], [1.359, 0.943, 24.708], [1.356, 7.944, 24.718], [6.606, 7.943, 24.711], [6.208, 9.487, 18.214], [1.054, 9.802, 20.027], [6.174, 3.774, 16.863], [5.168, 4.442, 23.183], [9.008, 9.688, 22.7], [10.255, 4.369, 21.026], [4.956, 2.656, 18.794], [1.034, 2.694, 22.895], [5.169, 7.94, 23.184], [4.34, 8.828, 16.357], [1.191, 3.921, 19.543], [7.889, 9.673, 16.096], [5.179, 4.445, 21.11], [6.929, 4.598, 14.775], [6.742, 8.873, 13.063], [6.663, 6.664, 16.777], [3.71, 6.79, 16.993], [9.438, 9.032, 18.612], [0.491, 8.821, 15.793], [3.696, 3.039, 16.805], [4.975, 5.74, 18.751], [10.007, 1.056, 21.102], [6.729, 1.832, 17.705], [2.759, 4.513, 20.57], [6.044, 3.002, 13.382], [3.757, 4.902, 15.459], [1.969, 5.369, 14.319], [10.357, 2.426, 16.62], [0.814, 4.985, 12.61], [2.639, 7.09, 19.368], [1.982, 8.895, 12.04], [3.098, 0.395, 11.901], [1.793, 1.518, 17.104]]}, "notes_on_the_results": {"known_limit": "Where our DFT code holds a lanthanide's 4f shell in the core, it uses pslibrary's PAW files with an added f projector. That projector was set by agreement with VASP, so a repeat in VASP isn't wholly independent. "}, "run_times": ["melt and quench of 2 cells with the learned potential PET-MAD, 64 runs (164 atoms): 2,121 to 5,505 s each on 4 vCPUs (AMD EPYC, Intel Xeon).", "r²SCAN relaxation in our DFT code, 128 runs (164 atoms): 119 to 1,366 s each on 16 vCPUs (AMD EPYC, Intel Xeon).", "HSE06 single point in our DFT code, 4 runs (164 atoms): 464 to 1,400 s each on 16 vCPUs (AMD EPYC, Intel Xeon)."]}